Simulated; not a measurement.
{"step": "cyclo[C(CH3)(O)CHCHCHCH]* → CH3C(O)CHCHCHCH*", "face": "Ir(211)", "about": "Part of a network of reactions for the thermal atomic layer deposition of Ir on itself. The slab was cut from the crystal at rev-vdW-DF2's lattice (a = 3.859 Å), and is 8.5 Å thick, with its lowest 50% of atoms held. It has (111) terraces three atoms wide, between (100) steps. In rev-vdW-DF2's tests of this slab with Cl, CO and an adatom, a finer k-mesh than the energies' moved an energy of adsorption by up to 0.008 eV (0.4%), a wider cell (where the site was the same) by 0.009 eV (0.5%), and more held layers by 0.02 eV (1.2%), where the percentages are of those energies' mean size.", "method": "Plane-wave PAW DFT in our DFT code. rev-vdW-DF2 made the structures and vibrations, from starts that learned potentials proposed, and r²SCAN+rVV10, optB88-vdW and RPBE are single points on those structures. optB88-vdW is close kin to rev-vdW-DF2, so their agreement shows little, and RPBE has no dispersion, so it binds large fragments too weakly. A star marks what is adsorbed. Each fragment is alone in its cell on a clean face, where a film that grows is crowded and rough. Energies are electronic, with no zero-point energy unless they say so. The slab is Ir72, with its lowest 36 atoms held, in a cell of 1.09 nm² by 25 Å, with a dipole correction. Its k-mesh is 2×2 shifted for structures and 3×3 shifted for energies, which are extrapolated from a Gaussian smearing of 0.2 eV. Each energy had a search for lower electronic states. rev-vdW-DF2's also tested for a magnet, and the other methods have spin only where it found one. Wavenumbers are with the slab held still, so by the reduced mass the stretch of a bond to one of its atoms is too low, by up to about half where that atom is much the lighter. Reactants and products are each at their lowest found, and apart, from runs that aren't among those timed here. Atoms count as bonded within 1.22 times the sum of their covalent radii plus 0.1 Å, and hollows of different stacking aren't told apart.", "search": "The learned potential PET-MAD began 18 scans and 40 guesses with the bonds half made, and refined the lowest, which it also tried at 24 other places. Another learned potential climbed from 32 copies of the lowest tops. DFT tried 4 of the lowest paths, and a lower one may exist. Moves between sites and conformers are taken to be faster than the step. One calculator jumped between all these structures, which is the likely cause of any warning on its trajectory's energy.", "known_errors": ["Against 15 barriers of small molecules on Ru, Rh, Ir and NiAl, derived from measurements (three are those of functionals that match molecular beams, one of them RPBE), the mean absolute error was 0.41 eV (46% of the mean size) in rev-vdW-DF2, 0.50 (55%) in r²SCAN+rVV10, 0.35 (39%) in optB88-vdW and 0.16 (18%) in RPBE. On average rev-vdW-DF2 put the 7 from the gas 0.56 eV (77%) too low, the 5 splittings on the surface 0.29 eV (31%) too low and the 3 recombinations 0.28 eV (22%) too high. In rev-vdW-DF2, 29 differences between them of over 0.2 eV (0.87 on average) were 58% off, and 86% had the right sign. So rev-vdW-DF2 missed our pass mark (0.2 eV and 25%, with differences under 50% off and 85% right in sign). RPBE met it. Trends between faces are barely tested. No measured case had a halogen, a precursor or a large ligand, or was on Mo or a silicide.", "A random 162 steps were searched again on PET-MAD alone, about three times as hard and from another seed. In rev-vdW-DF2 its top was over 0.1 eV lower (about 14% of a typical barrier) in 24, and that much higher in 11. Only 10 of the lower ones were converged saddles that lead to the products, and those were at most 0.5 eV lower.", "As a test of the program alone, VASP made r²SCAN+rVV10 single points on the same structures for 1099 steps of smaller fragments without spin. Its barriers differed from our DFT code's by a mean 0.004 eV (0.6% of their mean size), and by at most 0.03."], "outcome": "The top is a saddle that was converged on DFT's forces, with a negative curvature along its mode. DFT relaxations from its two sides gave the structures before and after it. Those could stop at 0.05 eV/Å, so either may be a shelf and no true minimum.", "top_above_the_reactants_eV": {"rev-vdW-DF2": 1.08, "r²SCAN+rVV10": 1.14, "optB88-vdW": 1.06, "RPBE": 1.18, "range": "0.12 eV, 11% of their mean size (0.08 eV without RPBE)"}, "reaction_energy_eV": {"rev-vdW-DF2": -0.1, "r²SCAN+rVV10": -0.14, "optB88-vdW": -0.08, "RPBE": 0.02, "range": "0.16 eV, of values near zero (0.06 eV without RPBE)", "signs": "too near zero to tell"}, "rates": {"about": "By transition-state theory, at kT/h over the highest in free energy of the top and the two sides, with no tunnelling, diffusion or count of equivalent paths. Where two fragments meet, a constant is per site, and is to be multiplied by both coverages. The adsorbate's atoms vibrate harmonically on a rigid slab, with imaginary modes and those under 50 cm⁻¹ raised to that, which understates the entropy of what is loosely bound.", "°C": [200, 300, 400], "forward": {"rev-vdW-DF2_zero_point_change_to_the_top_eV": -0.09, "rev-vdW-DF2_prefactor_over_the_top_at_300_°C_per_s": "1.2e+13", "log10_rate_constant_per_s": {"rev-vdW-DF2": [2.5, 4.4, 5.7], "r²SCAN+rVV10": [1.8, 3.8, 5.3], "optB88-vdW": [2.7, 4.5, 5.9], "RPBE": [1.4, 3.5, 5.0], "range": [1.3, 1.0, 0.9], "range_without_RPBE": [0.9, 0.7, 0.6]}}, "backward": {"rev-vdW-DF2_zero_point_change_to_the_top_eV": -0.01, "rev-vdW-DF2_prefactor_over_the_top_at_300_°C_per_s": "4.4e+12", "log10_rate_constant_per_s": {"rev-vdW-DF2": [0.2, 2.4, 3.9], "r²SCAN+rVV10": [-0.9, 1.4, 3.1], "optB88-vdW": [0.6, 2.7, 4.2], "RPBE": [0.4, 2.5, 4.0], "range": [1.5, 1.3, 1.1], "range_without_RPBE": [1.5, 1.3, 1.1]}}}, "in_rev-vdW-DF2": {"apart": {"cyclo[C(CH3)(O)CHCHCHCH]*": "O to 1 Ir; C to 1 Ir (×4)", "CH3C(O)CHCHCHCH*": "C to 2 Ir; C to 1 Ir (×4); O to 1 Ir"}, "along_the_path": {"before": {"eV_against_the_top_on_the_structures_mesh": -0.63, "parting_C5–C13_Å": 1.54, "bonded": "O to 1 Ir; C to 1 Ir (×4)"}, "top": {"eV_against_the_top_on_the_structures_mesh": 0.0, "parting_C5–C13_Å": 2.08, "bonded": "O to 1 Ir; C to 1 Ir (×4)"}, "after": {"eV_against_the_top_on_the_structures_mesh": -0.74, "parting_C5–C13_Å": 3.38, "bonded": "O to 1 Ir; C to 1 Ir (×3); C to 2 Ir"}}, "at_the_top": {"bonds_to_the_slab_Å": {"O6–Ir(s)": [2.07], "C7–Ir(s)": [2.12], "C9–Ir(s)": [2.19], "C11–Ir(s)": [2.27], "C13–Ir(s)": [1.97]}, "own_bonds_Å": {"C1–C5": 1.52, "C5–O6": 1.31, "C5–C7": 1.52, "C7–C9": 1.5, "C9–C11": 1.44, "C11–C13": 1.46}, "bader_charge_e": -0.49, "bader_charges_e": {"C1": 0.03, "C5": 0.7, "O6": -1.02, "C7": -0.09, "C9": -0.09, "C11": -0.09, "C13": -0.21}, "work_function_eV": {"clean": 5.53, "with_it": 4.57}, "d_band_centre_of_the_bonded_atoms_when_clean_eV": -2.09, "largest_move_of_a_slab_atom_Å": 0.12, "wavenumbers_cm-1": "426i 96 135 151 213 228 243 314 355 397 460 515 585 615 642 690 761 780 819 876 922 940 967 973 993 1054 1106 1134 1207 1256 1288 1326 1337 1420 1428 2937 2947 3005 3009 3045 3050 3072", "structure_Å": "C1 0.00 0.00 3.52; H2 -0.39 0.88 4.05; H3 1.00 -0.24 3.89; H4 -0.66 -0.86 3.74; C5 0.02 0.20 2.02; O6 0.62 -0.80 1.41; C7 -1.22 0.85 1.42; H8 -2.12 0.26 1.64; C9 -1.32 2.29 1.85; H10 -2.24 2.66 2.31; C11 -0.05 2.88 2.16; H12 0.03 3.75 2.82; C13 1.08 1.99 1.95; H14 1.88 1.92 2.70; Ir(s) 1.05 -0.68 -0.61; Ir(s) -1.06 1.00 -0.68; Ir(s) -0.80 3.52 0.11; Ir(s) 1.45 1.88 0.03"}}, "run_times": ["a search for a fragment's poses with the learned potential PET-MAD (86 atoms): 562 s on 16 vCPUs (AMD EPYC).", "a search for a step's saddles with the learned potential PET-MAD (86 atoms): 881 s on 16 vCPUs (AMD EPYC).", "rev-vdW-DF2 search for a saddle and its ends in our DFT code, with the learned potential PET-MAD choosing the steps, 2 runs (86 atoms): 587 to 1,271 s each on 16 vCPUs (Intel Xeon).", "rev-vdW-DF2 relaxation of a slab in our DFT code (72 atoms): 37 s on 16 vCPUs (AMD EPYC).", "rev-vdW-DF2 single point on a slab in our DFT code, with a search for lower electronic states, 3 runs (72 to 86 atoms): 23 to 1,538 s each on 16 vCPUs (AMD EPYC, Intel Xeon).", "r²SCAN+rVV10 single point on a slab in our DFT code, with a search for lower electronic states, 2 runs (72 to 86 atoms): 120 to 320 s each on 16 vCPUs (AMD EPYC).", "optB88-vdW single point on a slab in our DFT code, with a search for lower electronic states, 2 runs (72 to 86 atoms): 48 to 76 s each on 16 vCPUs (AMD EPYC).", "RPBE single point on a slab in our DFT code, with a search for lower electronic states, 2 runs (72 to 86 atoms): 37 to 147 s each on 16 vCPUs (AMD EPYC, Intel Xeon).", "searches for saddles and their ends with a learned potential, and not DFT (86 atoms): 12 s on one shared H100.", "rev-vdW-DF2 force constants of an adsorbate by finite differences in our DFT code, 3 runs (86 atoms): 488 to 3,144 s each on 16 vCPUs (AMD EPYC, Intel Xeon)."]}